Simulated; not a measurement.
{"material": "amorphous Ge₂₀Si₁₂As₅Se₆₃", "family": "infrared chalcogenide glasses", "design": {"base": "Se", "second": "Ge", "second_percent": 20, "third": "As", "third_percent": 5, "fourth": "Si", "fourth_percent": 12}, "nominal_atomic_percent": {"As": 5.0, "Ge": 20.0, "Se": 63.0, "Si": 12.0}, "method": "One cell of this glass, which learned potentials quenched from the melt and DFT then relaxed. One cell's values scatter about the glass's. The melts were cooled under a load, which was chosen to bring six trial glasses near their measured densities. So fast a quench leaves more disorder than a real glass has, and the composition may really crystallise or unmix. VASP then calculated the cells in r²SCAN+rVV10 at one k-point, without spin. A learned potential proposes how the ions follow a strain or a field, and directions in which it slides are pinned. That can leave one cell's modulus a fifth too high. The moduli are Voigt's averages, an upper bound. Neighbours are counted within 0.4 Å of the sum of their covalent radii but not across four-membered rings, and their means are over the atoms. The mean bond length averages each kind of bond's median. The formation energy is from the elements' crystals and molecules, with no correction. The electrons' responses are plain r²SCAN's. The spectrum is of independent electrons on a finer mesh, with the empty bands raised by HSE06's shift. Tauc's line is fitted where α is 100,000 to 400,000 per cm. The index is at 1550 nm, from that spectrum alone. The index leaves out the defects' absorption, below the Tauc gap or under 0.25 eV in r²SCAN. A nearly gapless cell's index can be a fifth from the others'.", "check_against_measurements": {"summary": "Against measurements on chalcogenide films and glasses, this method's mean error, and its root-mean-square error in a change, were: density 3% low and 4% (32 cases, and 1 with no value); Young's modulus 14% low and 20% (32 cases); index 7% high and 11% (18 cases); dielectric constant κ 4% high and 24% (8 cases, and 2 with no value); Tauc gap 22% low and 29% (27 cases). Over amorphous materials of all sorts, they were 1% high and 2% for 50 bond lengths, and 1% high and 13% for 53 coordination numbers. Between like materials the Tauc gap did no better than predicting no change. There were too few cases to judge dielectric constant κ. No formation energy or thermal conductivity was compared.", "properties": {"density": {"bar": "met", "least_change_taken_as_resolved": "10%"}, "Young's modulus": {"bar": "missed, with an error in a change of 20%, against a bar of 13% and 44% for predicting no change", "least_change_taken_as_resolved": "22%"}, "refractive index": {"bar": "missed, with an error in a change of 11%, against a bar of 3.5% and 22% for predicting no change", "least_change_taken_as_resolved": "13%"}, "mean bond length": {"bar": "missed, with an error in a change of 2.7% among films, against a bar of 2% and 22% for predicting no change", "least_change_taken_as_resolved": "4%"}, "mean coordination number": {"bar": "missed, with an error in a change of 13% (15% among films), against a bar of 10% and 69% for predicting no change", "least_change_taken_as_resolved": "17%"}}, "failed": {"Tauc gap, between like materials": "an error in a change of 29%, against a bar of 9% and 24% for predicting no change"}}, "atoms_in_the_cell": {"As": 6, "Ge": 20, "Se": 64, "Si": 12}, "density_g_per_cm3": 3.895, "youngs_modulus_gpa": 17.631, "mean_coordination": 2.667, "mean_bond_length_angstrom": 2.359, "formation_energy_ev_per_atom": -0.254, "bulk_modulus_gpa": 12.805, "shear_modulus_gpa": 6.939, "failures": [], "structure_from_the_learned_potential": {"cubic_cell_side_angstrom": 14.455, "positions_angstrom": {"As": [[13.618, 2.516, 11.036], [6.68, 4.245, 9.284], [9.716, 8.612, 4.417], [3.359, 10.557, 1.892], [5.636, 12.483, 3.776], [14.223, 3.513, 13.217]], "Ge": [[2.236, 3.145, 3.268], [9.804, 8.957, 0.315], [2.235, 11.04, 9.229], [4.793, 5.437, 6.464], [8.187, 0.734, 9.718], [0.18, 5.98, 3.515], [7.499, 0.361, 2.058], [5.505, 5.098, 12.618], [1.266, 2.734, 9.757], [9.182, 10.114, 11.53], [11.117, 11.685, 0.028], [2.379, 9.695, 6.354], [6.063, 12.328, 9.314], [12.892, 13.522, 9.183], [4.663, 2.45, 1.585], [1.229, 4.446, 6.648], [12.682, 11.85, 11.147], [10.166, 3.566, 10.71], [2.338, 8.876, 3.352], [12.445, 14.29, 4.841]], "Se": [[3.94, 8.436, 5.054], [9.48, 6.59, 5.629], [7.734, 13.059, 10.824], [0.615, 9.817, 4.703], [6.004, 3.368, 7.228], [6.955, 11.71, 7.201], [11.756, 9.191, 7.008], [6.776, 2.528, 2.654], [12.291, 2.261, 13.996], [12.116, 6.05, 14.314], [11.808, 11.98, 4.683], [3.13, 11.783, 7.045], [12.241, 13.119, 1.52], [1.222, 11.254, 1.082], [10.595, 12.23, 8.373], [5.929, 6.567, 0.265], [10.887, 12.843, 12.444], [5.666, 7.243, 11.193], [4.838, 10.361, 9.95], [10.408, 1.198, 10.438], [6.264, 7.185, 7.626], [1.493, 7.14, 1.943], [2.774, 3.004, 5.574], [10.089, 4.038, 1.917], [3.662, 4.544, 1.999], [12.359, 4.508, 10.573], [3.015, 1.024, 2.545], [0.844, 6.567, 5.716], [3.061, 1.693, 10.91], [8.847, 13.623, 3.632], [2.94, 5.017, 12.658], [12.083, 9.501, 0.0], [11.596, 1.483, 3.339], [5.715, 13.392, 1.497], [14.17, 12.07, 7.652], [8.626, 9.122, 9.277], [0.308, 0.265, 4.902], [7.462, 9.247, 4.68], [9.259, 7.413, 2.072], [6.083, 5.742, 4.296], [9.124, 4.021, 12.841], [4.983, 1.948, 13.756], [13.492, 3.567, 6.727], [8.91, 7.839, 12.829], [3.29, 12.085, 3.732], [14.225, 12.333, 12.942], [6.746, 2.29, 10.738], [8.254, 0.718, 7.342], [4.849, 14.235, 8.64], [1.787, 8.74, 8.401], [8.952, 11.071, 0.863], [9.093, 4.661, 8.93], [9.219, 0.591, 0.396], [2.079, 4.789, 8.818], [6.178, 10.222, 13.483], [11.858, 0.673, 6.995], [1.287, 1.923, 14.134], [12.385, 6.807, 3.641], [14.416, 3.718, 2.897], [1.123, 0.8, 8.304], [2.477, 9.286, 12.528], [3.543, 12.632, 12.769], [5.394, 0.096, 5.017], [11.762, 9.503, 10.861]], "Si": [[12.188, 11.437, 6.862], [3.013, 2.796, 12.906], [10.458, 14.369, 2.17], [6.371, 13.904, 6.956], [14.049, 1.399, 6.754], [6.501, 7.963, 13.101], [10.924, 4.051, 14.221], [7.216, 7.12, 5.622], [1.749, 11.312, 13.333], [11.159, 6.036, 1.909], [10.655, 9.927, 8.877], [4.34, 10.582, 12.196]]}}, "structure_relaxed_by_dft": {"cubic_cell_side_angstrom": 14.596, "positions_angstrom": {"As": [[13.802, 2.479, 11.128], [6.736, 4.268, 9.437], [9.753, 8.738, 4.361], [3.438, 10.608, 1.916], [5.679, 12.64, 3.802], [14.386, 3.554, 13.28]], "Ge": [[2.279, 3.199, 3.289], [9.861, 8.996, 0.334], [2.32, 11.218, 9.263], [4.788, 5.569, 6.599], [8.253, 0.741, 9.827], [0.207, 6.049, 3.582], [7.595, 0.386, 2.054], [5.521, 5.221, 12.767], [1.296, 2.74, 9.834], [9.233, 10.244, 11.729], [11.176, 11.761, 0.068], [2.418, 9.867, 6.383], [6.172, 12.449, 9.395], [12.931, 13.653, 9.302], [4.692, 2.459, 1.572], [1.289, 4.461, 6.686], [12.767, 11.947, 11.283], [10.296, 3.54, 10.818], [2.377, 8.967, 3.408], [12.581, 14.409, 4.916]], "Se": [[3.99, 8.572, 5.107], [9.561, 6.731, 5.605], [7.817, 13.195, 10.935], [0.643, 9.928, 4.72], [5.964, 3.436, 7.404], [7.029, 11.847, 7.251], [11.753, 9.348, 7.13], [6.826, 2.551, 2.611], [12.476, 2.322, 14.128], [12.284, 6.095, 14.495], [11.855, 12.122, 4.796], [3.13, 11.979, 7.052], [12.317, 13.159, 1.591], [1.29, 11.21, 1.048], [10.677, 12.396, 8.529], [5.852, 6.773, 0.249], [11.012, 12.977, 12.641], [5.738, 7.317, 11.29], [4.923, 10.482, 10.011], [10.49, 1.162, 10.552], [6.389, 7.281, 7.666], [1.547, 7.206, 2.017], [2.823, 3.011, 5.596], [10.24, 4.074, 1.917], [3.72, 4.571, 1.993], [12.505, 4.447, 10.63], [3.042, 1.063, 2.583], [0.911, 6.609, 5.783], [3.067, 1.672, 11.013], [8.92, 13.796, 3.662], [2.967, 5.026, 12.725], [12.133, 9.57, 14.57], [11.775, 1.429, 3.358], [5.778, 13.577, 1.526], [14.228, 12.212, 7.746], [8.653, 9.291, 9.449], [0.316, 0.249, 4.966], [7.476, 9.3, 4.624], [9.369, 7.438, 2.114], [6.118, 5.73, 4.414], [9.298, 4.064, 12.963], [5.026, 1.976, 13.872], [13.691, 3.581, 6.761], [8.927, 7.921, 12.975], [3.323, 12.247, 3.662], [14.3, 12.25, 13.133], [6.837, 2.306, 10.87], [8.335, 0.738, 7.447], [4.938, 14.358, 8.732], [1.851, 8.922, 8.451], [9.009, 11.117, 0.905], [9.186, 4.622, 9.06], [9.352, 0.593, 0.422], [2.101, 4.793, 8.883], [6.243, 10.381, 13.527], [12.021, 0.701, 7.068], [1.313, 1.991, 14.27], [12.52, 6.842, 3.701], [0.005, 3.79, 2.932], [1.174, 0.823, 8.363], [2.563, 9.343, 12.561], [3.514, 12.711, 12.87], [5.514, 0.109, 5.07], [11.757, 9.621, 11.015]], "Si": [[12.233, 11.58, 6.975], [3.045, 2.799, 13.003], [10.57, 14.475, 2.209], [6.464, 14.059, 7.037], [14.224, 1.404, 6.82], [6.521, 8.103, 13.21], [11.082, 4.098, 14.362], [7.274, 7.181, 5.629], [1.763, 11.321, 13.425], [11.313, 6.077, 1.948], [10.687, 10.076, 9.021], [4.38, 10.7, 12.251]]}}, "run_times": ["melt and quench on a learned NEP in LAMMPS, and an anneal on PET-MAD-S 1.6, 6 runs (98 to 102 atoms): 670 to 1,155 s each on 4 vCPUs (AMD EPYC, Intel Xeon).", "r²SCAN+rVV10 relaxation in VASP, 6 runs (98 to 102 atoms): 418 to 1,386 s each on 16 vCPUs (AMD EPYC, Intel Xeon).", "r²SCAN response to a field in VASP, 4 runs (98 to 102 atoms): 977 to 1,937 s each on 16 vCPUs (AMD EPYC, Intel Xeon).", "r²SCAN+rVV10 force constants in VASP, 4 runs (98 to 102 atoms): 409 to 655 s each on 16 vCPUs (AMD EPYC, Intel Xeon).", "r²SCAN+rVV10 elastic constants in VASP, 6 runs (98 to 102 atoms): 661 to 1,001 s each on 16 vCPUs (AMD EPYC, Intel Xeon).", "HSE06 levels in VASP, 4 runs (98 to 102 atoms): 137 to 190 s each on 16 vCPUs (AMD EPYC, Intel Xeon).", "r²SCAN optical spectrum in VASP, 4 runs (98 to 102 atoms): 361 to 513 s each on 16 vCPUs (Intel Xeon)."]}